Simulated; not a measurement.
{"formula": "Cu3NiF6", "space_group": "C2/m", "property": "magnetic ground state among collinear orders", "method": {"name": "r²SCAN+U (U = 3 eV on Cu and 2.4 eV on Ni)", "program": "dft", "known_error": "On oxides and halides with a U in our tests, it told rightly whether a magnet has a net moment or is an antiferromagnet in 158 of 184, missed measured ordered moments by 0.3 μB on average, and gave an order to 10 of 11 that really have none. Its competing phases and elements may have used one too. Put on one zero, their energies agreed within 0.13 meV per atom in nine of ten, but about one magnetic run in fifty ended in another state."}, "notes": ["The moments are spins alone, and a site's is that within a sphere whose radius is about 0.4 of its atom's shortest bond.", "A label such as Cu1 counts that element's sites, in the structure's order.", "In our tests on five chlorides and bromides, the gap in r²SCAN with a U was up to 1.5 eV too narrow. We have tested no fluoride, whose gap may be several eV too narrow.", "Where Cu is beyond divalent, the gap and the moments can be false: r²SCAN with a U gave both to LaCuO₃, whose films are paramagnetic metals (Wang et al., arXiv:2504.07369, 2025)."], "caution": "Some of these results are doubtful; see the notes after them.", "values": {"magnetic_order": "antiferromagnetic", "kind_of_order_is_decided_in_this_method": true, "net_moment_μB_per_formula_unit": 0.0, "site_moments_μB": {"Cu1": [0.77, -0.77], "Ni": [1.73, -1.73], "F2": [0.04, -0.04]}, "list_of_orders": [{"order": "the ground state's order (spins opposed in none of the Cu1–Ni pairs at 3.15 Å, all at 3.80 Å and half at 6.11 Å)", "energy_meV_per_magnetic_atom": -39}, {"order": "spins opposed in all of the Cu1–Ni pairs at 3.15 Å, all at 3.80 Å and none at 6.11 Å", "energy_meV_per_magnetic_atom": -38}, {"order": "spins opposed in all of the Cu1–Ni pairs at 3.15 Å, all at 3.80 Å and all at 6.11 Å", "energy_meV_per_magnetic_atom": -38}, {"order": "spins opposed in half of the Cu1–Ni pairs at 3.15 Å, half at 3.80 Å and half at 6.11 Å", "energy_meV_per_magnetic_atom": -20}, {"order": "parallel spins", "energy_meV_per_magnetic_atom": 0}]}, "structure": {"cell": {"a": 5.077, "b": 11.275, "c": 4.779, "beta": 100.74}, "sites": [["Cu", "2a", 0, 0, 0], ["Cu", "4f", 0.25, 0.25, 0.5], ["Ni", "2d", 0, 0.5, 0.5], ["F", "4i", 0.2325, 0, 0.7469], ["F", "8j", 0.2309, 0.3782, 0.7426]], "relaxed_in": "r²SCAN+U (U = 3 eV on Cu and 2.4 eV on Ni)", "starting_structure": "a calculated one from the Alexandria database"}, "ground_state": {"method": "r²SCAN+U", "program": "dft", "energy_above_hull_meV_per_atom": 154}, "notes_on_the_results": {"notes": ["By their coarse meshes of k-points, the list's energies can be several meV off.", "The crystal's relaxation moved far from the starting structure.", "The crystal's relaxation began in space group P-1 with 10 atoms in the primitive cell, and ended within 0.03 Å of the higher symmetry of space group C2/m.", "The lowest calculated mixture of competing phases rests on the fitted energy of Cu, with which that metal's compounds are usually off by 0.1 eV for each of its atoms, and seldom by over 0.3. Alloys and other metal-rich compounds of Cu are left out in r²SCAN+U, and one of them might lower the mixture.", "Spins are parallel out to 3.15 Å, and opposed in all of the Cu1–Ni pairs at 3.80 Å and in all of the Cu1–Cu1 pairs at 4.78 Å. The spins form alternating (−1 1 1) layers, 3.6 Å apart. The pairs that F bridges at over 140° are Cu–F–Ni at 3.80 Å (176°), all opposed.", "This is the lowest state found from 15 collinear starts. The list's distances and energies, per magnetic atom, are from rougher runs with fewer k-points, on the structure relaxed from parallel spins. With the two compared states relaxed and with the full k-points, this state lies 40 meV per magnetic atom below parallel spins. The list leaves out further states, from −0.1 up. The atoms that count as magnetic here are 1/3 of the Cu and all of the Ni.", "The electrons with a U may settle in several states, and this is the lowest that a search found in this cell."]}}